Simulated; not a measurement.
{"formula": "Pr2Ti2O5S2", "space_group": "I4/mmm", "property": "refractive index and optical absorption", "method": {"name": "r²SCAN by independent particles, moved to HSE06's gap, without excitons, local fields, phonons or spin–orbit coupling", "program": "our DFT code"}, "notes": ["The 4f electrons of Pr are held in the core, so every transition from or to them is missing, and the real crystal can absorb light below these onsets.", "The onsets share the error of HSE06's gap. In our tests on 25 oxides of early transition metals to which it gave 2 to 4 eV, HSE06 missed the measured gap, mostly an edge of absorption, by 0.4 eV on average, and was usually too wide.", "The remaining notes are on the crystal's structure and ground state.", "Pr is calculated as trivalent, with its 4f electrons held in the core, so their moment and levels are left out. Its PAW file is pslibrary's, regenerated with an added f projector that was set by agreement with VASP.", "Pr's filled 4f level can really lie above the anions' bands, and narrow the gap greatly.", "The gap in r²SCAN is typically 20 to 30% too narrow, by our tests."], "caution": "Some of these results are doubtful; see the notes after them.", "structure": {"cell": {"a": 3.866, "c": 23.421}, "sites": [["Pr", "4e", 0, 0, 0.3351], ["Ti", "4e", 0, 0, 0.0765], ["O", "2a", 0, 0, 0], ["O", "8g", 0, 0.5, 0.0949], ["S", "4e", 0, 0, 0.2029]], "relaxed_in": "r²SCAN", "starting_structure": "a measured one from the Crystallography Open Database"}, "values": {"refractive_index_at_long_wavelengths": 2.39, "electronic_permittivity": 5.69, "refractive_index_at_589_nm": 2.51, "refractive_index_at_589_nm_by_polarisation": {"across c": 2.51, "along c": 2.52}, "birefringence_at_long_wavelengths": 0.006, "birefringence_at_589_nm": 0.015, "abbe_number": null, "onset_of_direct_absorption_at_1_per_μm_eV": 2.82, "onset_above_band_gap_eV": 0.77, "onset_of_direct_absorption_at_10_per_μm_eV": 3.77, "direct_absorption_at_589_nm_per_μm": 0.0069, "efficiency_of_an_ideal_solar_cell_0.5_μm_thick_by_direct_absorption_percent": 5.1}, "ground_state": {"method": "r²SCAN", "program": "our DFT code", "energy_above_hull_meV_per_atom": 0, "magnetic_order_without_4f_moments": "none"}, "notes_on_the_results": {"notes": ["Every transition is moved up by 0.82 eV, which makes the least direct gap 2.05 eV, as in HSE06. That is also its band gap.", "The transition across r²SCAN's least direct gap, at Γ, is forbidden or nearly so: its Kane energy 2|p|²/m is under 0.01 eV. The first transition at that point whose mean Kane energy is 1 eV or more lies 1.77 eV higher.", "Direct absorption that is under 1 per μm, but can still matter in a thick piece, begins at the least direct gap of 2.05 eV.", "The polarisations' onsets lie close together: their spread, from where one reaches 1 per μm to where all do, is 0.03 eV.", "Up to 9 eV, the mean ε₂, smoothed, has peaks of 5.9 at 5.2 eV, 7.0 at 6.0 eV, 7.8 at 7.3 eV and 8.5 at 8.1 eV.", "Light of 589 nm lies above the direct gap, so the index there is the real part of a complex one, which we haven't tested and which can change fast with the wavelength. The mean index rises by 0.1123 from 656 to 486 nm, for an Abbe number of 13.5, which doesn't count, since the crystal absorbs at or near those wavelengths.", "Sunlight (AM1.5G) offers 13.4 mA/cm² above the band gap of 2.05 eV, of which a film 500 nm thick on a mirror, with no reflection at its front, absorbs 3.2. With only the radiative loss of a perfect absorber with that gap, a film's efficiency would be 5.1%."], "on_the_method": {"known_error": "We have no test with 4f electrons held in the core, and in our tests on 54 other crystals with direct gaps over 1.2 eV, it missed the refractive index measured below the gap by 3% on average."}}, "run_times": {"this_property": ["Our DFT code, HSE06 single point with band energies (11 atoms, 147 k-points, bands at 2 k-points): 2.1 min on 16 vCPUs (AMD EPYC).", "Our DFT code, r²SCAN single point with independent-particle optics, 2 runs (11 atoms, 100 k-points): 11 s (1 k-point for the optics, 36 empty bands) and 1.8 min (57 empty bands) on 4 vCPUs (AMD EPYC).", "Together these used 41 vCPU-minutes."]}}